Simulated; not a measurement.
{"subject": "A step of wet etching: the Y–O bond of YCl₂(H₂O)–OY(OH)₂(H₂O), attacked in water by H₂O₂, keeping its O–O bond, with 3 further water molecules", "context": "The cluster is a free molecule that stands for one site of Y₂O₃, with no lattice to hold it. A metal starts with at most four neighbours here, fewer than it has in many solids, and so may react far more easily than its film. Its levels include its uptake of water, which is taken to be fast, so they aren't like for like with a nonmetal's. It can take up only the case's own few waters, which it shares with any second metal, so it may still have too few. The etchant is met in peroxide baths. Clusters and etchants are crossed systematically, so this needn't be a workable etch, and one step's rate isn't a film's etch rate.", "cluster_smiles": "[OH][Y]([OH])(<-[OH2])[O:2][Y:1](<-[OH2])([Cl])[Cl]", "etchant_smiles": "[OH:3]O", "numbered_atoms": "1 is the centre, 2 leaves it, and 3 or an atom like it attacks. Protons on N, O, S and halogens are free to move, so the names are of the starting forms.", "total_charge": 0, "method": {"search": "A learned potential (OrbMol-v2), with a correction for the solvent that we fitted to DFT, searched at random for the complexes, intermediates and saddles, with protons passing directly or by way of the other molecules. It kept only paths on which the named etchant breaks the named bond, though a water may bind the centre too, and which leave the cluster's other bonds whole. So an attack by another of the molecules, on another bond or on a capping group may be faster. It also left out structures with a further bridge to a metal, which can be much lower. Most of that search ran on a quicker network that we taught to copy the potential, which then refined the lowest. A second search tried more of the waters on each metal, and other ways of sharing them and their protons, at the minima and saddles of the likelier paths, and a third did so again at those that then seemed to decide the barrier. DFT converged those that seemed clearly lower, and ωB97M-V chose among them. B3LYP-D4 binds each of a metal's ligands about 10 kJ/mol more weakly than ωB97M-V. That, and its liking for H₃O⁺, were then allowed for in choosing those forms, the paths and the side wells. All structures are closed shells, so no path by way of radicals, or of the solid's own electrons and holes, was searched.", "structures_and_vibrations": "B3LYP-D4 in PySCF, in a C-PCM continuum of water with SMD's radii (but at least 2 Å for metals), then converged the lowest candidates, followed each saddle downhill to both its ends by relaxations in short steps, and gave the vibrations, by differences of its forces. Its basis is def2-SVP on H to F, and def2-TZVP on heavier atoms without the main groups' f functions, with diffuse functions on N, chalcogens and halogens. Every structure, vibration and energy here is from DFT or beyond. ", "energies": "Final energies are single points by PySCF, in the def2-TZVPD basis with density fitting, in SMD's continuum of water at 25 °C, with SMD18's radii for Br and I and at least 2 Å for each metal. Elements past Kr have def2's scalar-relativistic core potentials, and there is no other relativity, no spin–orbit coupling and no counterpoise correction. The second continuum is C-PCM, with 1.2 times the van der Waals radii (1.32 Å for H, and at least 2.4 Å for metals) and no surface tensions. The values in a vacuum are on the same structures. There most ions with two or more negative charges don't bind their last electrons, which only the basis holds in. CCSD(T) is a composite estimate of its basis limit in a vacuum, with ωB97M-V's solvation energy added: Hartree–Fock in quadruple zeta, MP2's correlation extrapolated from triple and quadruple zeta (both by PySCF), and Psi4's DLPNO-CCSD(T) less its local MP2 in triple zeta, with its normal cut-offs, but for a tight one on pairs and looser ones on triples. The bases are jun-cc-pV(n+d)Z for H, B to F and Al to Cl, cc-pwCVnZ for the d block, and aug-cc-pwCVnZ less its highest diffuse shell for the heavier p block, with core potentials from Cu on. The d block's outer cores and the heavier p block's d shells are correlated, and other cores are frozen. On 14 small reactions of ours, the local approximation was 0.014 eV (0.6% of their mean size) from canonical CCSD(T) on average, and at most 0.04 eV (3%), and bound every complex a little too weakly.", "charges_and_bond_orders": "Charges, Wiberg's bond orders (both in intrinsic atomic orbitals) and frontier levels are ωB97M-V's in SMD. Atoms are numbered by their lines in that point's own structure, and angles are in degrees.", "free_energies": "A free energy adds to each method's energy the zero-point and thermal terms of a rigid rotor and harmonic oscillator, with Grimme's free-rotor entropy for soft modes, at 1 mol/L. Each state is the lowest arrangement that was found for it, with no symmetry number or entropy of conformers, so values are for one bond. Changes of conformer and of hydrogen bonds, the moves of protons away from an intermediate's centre or within the reactants' and products' complexes, and a metal's uptake of water are all taken to be fast.", "barriers_and_rates": "The barrier is the largest rise in free energy along the path, from the separate reactants, their complex, or any intermediate that is reached before that rise's top. B3LYP-D4, with estimated thermal terms, judges which minima off the path are so reached. But where such a minimum seemed deep enough to raise the barrier, and its way in lay within about 30 kJ/mol of that top, ωB97M-V at 25 °C settles it for all methods. Every method's barrier is along the path that is lowest by ωB97M-V, which needn't be its own lowest. Rates are Eyring's, with no tunnelling or recrossing. The continuum is that of pure water at 25 °C at every temperature, which is a rough stand-in for a hot or concentrated bath, and its own entropy is counted in the energy. Bringing molecules together costs a gas's entropy here, so a barrier from the separate reactants probably grows too fast with temperature, by roughly 15 kJ/mol in 100 K, and these rates give no reliable activation energy."}, "known_errors": "These calculations missed their check against measurements, in every method. On 31 measured rates of molecules in water, ωB97M-V's barriers are 13 kJ/mol (17%) off on average, which is over a hundredfold in rate. It orders 49 of 53 clearly different pairs of molecules' rates rightly, but its differences are about as far off as the measured ones are large. Against 19 etch rates of Si, Ge and their compounds, each taken as one site's barrier, it's 27 kJ/mol (30%) off, and orders only 16 of 21 clear pairs rightly, so it doesn't predict selectivities. Its 22 activation energies are 30 kJ/mol (51%) too low on average. No molecule tested an oxidation, fluoride's attack on Si, or any bond of Si or Ge but Si–O, and nothing tested HfO₂, ZrO₂, a low-k film or any III–V compound but AlN. For metals, ωB97M-V's barriers are 15 kJ/mol (29%) too low on average for eight exchanges on dissolved Al and Ga. Against nine etch rates of metals' oxides they are 44 (54%) too low, and order only 8 of 14 clear pairs rightly. In our own tests, three new searches in place of the one, with an earlier and less thorough way of following them up, moved 102 barriers by 4 kJ/mol (6%) on average, 13 of them by over 10, and by at most 26. Converging and vibrating the structures again in a triple-zeta basis on every atom moved 21 smaller cases' barriers by 1.2 kJ/mol (1.4%) on average, and by at most 4. The forces leave out the grid's response. Adding it, on a finer grid, moved 34 structures' free energies by 0.3 kJ/mol on average (0.4% of a typical barrier), and by at most 3.", "separate_reactants": {"about": "The zero of every level is the cluster alone at 1 mol/L, and the etchant together with its waters at 1 mol/L, each in the continuum. The cluster's form has OH(Y) and OH(Y)(Y) in place of the named form's O(Y)(Y) and OH₂(Y), since none was found that is clearly lower by ωB97M-V. Its metal has taken up no more water there, so the other levels include any that it then binds.", "cluster": {"centre": "Y6", "centre's_charge": 1.39, "centre's_neighbours": [{"atoms": "Y6–O5", "group": "OH(Y), which leaves", "length_ang": 2.193, "bond_order": 0.54, "charge": -0.82, "hydrogen_bonds_accepted": 0}, {"atoms": "Y6–O7", "group": "OH", "length_ang": 2.129, "bond_order": 0.68, "charge": -0.86, "hydrogen_bonds_accepted": 1, "angle_from_the_leaving_atom": 101}, {"atoms": "Y6–Cl8", "group": "Cl", "length_ang": 2.582, "bond_order": 0.76, "charge": -0.55, "hydrogen_bonds_accepted": 0, "angle_from_the_leaving_atom": 110}, {"atoms": "Y6–Cl9", "group": "Cl", "length_ang": 2.589, "bond_order": 0.76, "charge": -0.55, "hydrogen_bonds_accepted": 0, "angle_from_the_leaving_atom": 115}], "highest_filled_eV": -10.327, "lowest_empty_eV": 0.377}, "etchant_with_its_waters": {"molecules": "H₂O₂ + 3 H₂O", "highest_filled_eV": -10.452}}, "mechanism": "binding first: the metal takes a new group, beside its waters or in place of one, and the bond breaks afterwards", "lowest_path_found": [{"point": "the reactants' complex", "molecules": "Y₂H₁₂O₈Cl₂ + H₂O₂", "free_energy_at_25_C_kJ_per_mol": {"ωB97M-V": -89.8, "PBE0-D3(BJ)": -75.6, "r²SCAN-D4": -92.7, "LC-ωPBE-D3(BJ)": -84.2, "ωB97M-V in C-PCM": -136.0}, "energy_without_thermal_terms_by_ωB97M-V_kJ_per_mol": -167.4, "centre": "Y6", "centre's_charge": 1.27, "centre's_neighbours": [{"atoms": "Y6–O5", "group": "OH(Y), which leaves", "length_ang": 2.31, "bond_order": 0.39, "charge": -0.81, "hydrogen_bonds_accepted": 1}, {"atoms": "Y6–O7", "group": "OH", "length_ang": 2.176, "bond_order": 0.6, "charge": -0.88, "hydrogen_bonds_accepted": 1, "angle_from_the_leaving_atom": 89}, {"atoms": "Y6–Cl8", "group": "Cl", "length_ang": 2.667, "bond_order": 0.66, "charge": -0.6, "hydrogen_bonds_accepted": 0, "angle_from_the_leaving_atom": 173}, {"atoms": "Y6–Cl9", "group": "Cl", "length_ang": 2.634, "bond_order": 0.7, "charge": -0.58, "hydrogen_bonds_accepted": 0, "angle_from_the_leaving_atom": 90}, {"atoms": "Y6–O14", "group": "OH", "length_ang": 2.23, "bond_order": 0.48, "charge": -0.85, "hydrogen_bonds_accepted": 2, "angle_from_the_leaving_atom": 84}]}, {"point": "saddle 1", "what": "Between the two ends of its descents, Y6–O10 forms.", "unstable_mode_per_cm": "114i", "that_mode_mostly_changes": ["Y6–O10"], "free_energy_at_25_C_kJ_per_mol": {"ωB97M-V": -85.2, "PBE0-D3(BJ)": -65.1, "r²SCAN-D4": -85.6, "LC-ωPBE-D3(BJ)": -76.6, "ωB97M-V in C-PCM": -143.4}, "energy_without_thermal_terms_by_ωB97M-V_kJ_per_mol": -157.1, "centre": "Y6", "centre's_charge": 1.22, "centre's_neighbours": [{"atoms": "Y6–O5", "group": "OH(Y), which leaves", "length_ang": 2.27, "bond_order": 0.43, "charge": -0.83, "hydrogen_bonds_accepted": 0}, {"atoms": "Y6–O7", "group": "OH", "length_ang": 2.181, "bond_order": 0.61, "charge": -0.88, "hydrogen_bonds_accepted": 1, "angle_from_the_leaving_atom": 86}, {"atoms": "Y6–Cl8", "group": "Cl", "length_ang": 2.678, "bond_order": 0.65, "charge": -0.6, "hydrogen_bonds_accepted": 0, "angle_from_the_leaving_atom": 178}, {"atoms": "Y6–Cl9", "group": "Cl", "length_ang": 2.668, "bond_order": 0.64, "charge": -0.6, "hydrogen_bonds_accepted": 0, "angle_from_the_leaving_atom": 86}, {"atoms": "Y6–O10", "group": "OH(O)", "length_ang": 2.781, "bond_order": 0.15, "charge": -0.38, "hydrogen_bonds_accepted": 0, "angle_from_the_leaving_atom": 69}, {"atoms": "Y6–O14", "group": "OH", "length_ang": 2.258, "bond_order": 0.44, "charge": -0.84, "hydrogen_bonds_accepted": 2, "angle_from_the_leaving_atom": 91}], "other_imaginary_modes_counted_as_real_per_cm": ["18i"]}, {"point": "intermediate 1", "what": "an intermediate with the bond whole, and a new group other than water on the metal", "molecules": "Y₂H₁₄O₁₀Cl₂", "free_energy_at_25_C_kJ_per_mol": {"ωB97M-V": -115.1, "PBE0-D3(BJ)": -90.8, "r²SCAN-D4": -114.2, "LC-ωPBE-D3(BJ)": -106.9, "ωB97M-V in C-PCM": -182.4}, "energy_without_thermal_terms_by_ωB97M-V_kJ_per_mol": -164.0, "centre": "Y6", "centre's_charge": 1.2, "centre's_neighbours": [{"atoms": "Y6–O5", "group": "OH(Y), which leaves", "length_ang": 2.246, "bond_order": 0.47, "charge": -0.82, "hydrogen_bonds_accepted": 0}, {"atoms": "Y6–O7", "group": "OH₂", "length_ang": 2.411, "bond_order": 0.3, "charge": -0.69, "hydrogen_bonds_accepted": 0, "angle_from_the_leaving_atom": 82}, {"atoms": "Y6–Cl8", "group": "Cl", "length_ang": 2.646, "bond_order": 0.67, "charge": -0.59, "hydrogen_bonds_accepted": 0, "angle_from_the_leaving_atom": 91}, {"atoms": "Y6–Cl9", "group": "Cl", "length_ang": 2.668, "bond_order": 0.65, "charge": -0.6, "hydrogen_bonds_accepted": 0, "angle_from_the_leaving_atom": 162}, {"atoms": "Y6–O10", "group": "OH(O)", "length_ang": 2.403, "bond_order": 0.31, "charge": -0.44, "hydrogen_bonds_accepted": 0, "angle_from_the_leaving_atom": 86}, {"atoms": "Y6–O14", "group": "OH", "length_ang": 2.215, "bond_order": 0.53, "charge": -0.85, "hydrogen_bonds_accepted": 2, "angle_from_the_leaving_atom": 98}], "imaginary_modes_counted_as_real_per_cm": ["180i"]}, {"point": "saddle 2", "what": "Between the two ends of its descents, H25 moves from O10 to O13.", "unstable_mode_per_cm": "662i", "that_mode_mostly_changes": ["O10–H25", "O13–H25"], "free_energy_at_25_C_kJ_per_mol": {"ωB97M-V": -84.6, "PBE0-D3(BJ)": -73.5, "r²SCAN-D4": -93.7, "LC-ωPBE-D3(BJ)": -80.5, "ωB97M-V in C-PCM": -125.8}, "energy_without_thermal_terms_by_ωB97M-V_kJ_per_mol": -156.5, "centre": "Y6", "centre's_charge": 1.2, "centre's_neighbours": [{"atoms": "Y6–O5", "group": "OH(Y), which leaves", "length_ang": 2.278, "bond_order": 0.43, "charge": -0.83, "hydrogen_bonds_accepted": 0}, {"atoms": "Y6–O7", "group": "OH₂", "length_ang": 2.374, "bond_order": 0.34, "charge": -0.72, "hydrogen_bonds_accepted": 0, "angle_from_the_leaving_atom": 85}, {"atoms": "Y6–Cl8", "group": "Cl", "length_ang": 2.65, "bond_order": 0.67, "charge": -0.59, "hydrogen_bonds_accepted": 0, "angle_from_the_leaving_atom": 88}, {"atoms": "Y6–Cl9", "group": "Cl", "length_ang": 2.663, "bond_order": 0.66, "charge": -0.6, "hydrogen_bonds_accepted": 0, "angle_from_the_leaving_atom": 171}, {"atoms": "Y6–O10", "group": "O(O)", "length_ang": 2.39, "bond_order": 0.32, "charge": -0.46, "hydrogen_bonds_accepted": 1, "angle_from_the_leaving_atom": 86}, {"atoms": "Y6–O14", "group": "OH", "length_ang": 2.235, "bond_order": 0.5, "charge": -0.85, "hydrogen_bonds_accepted": 2, "angle_from_the_leaving_atom": 92}], "other_changing_bonds": [{"atoms": "O10–H25", "length_ang": 1.223, "bond_order": 0.4}, {"atoms": "O13–H25", "length_ang": 1.2, "bond_order": 0.43}]}, {"point": "intermediate 2", "what": "an intermediate with the bond whole, and a new group other than water on the metal", "molecules": "Y₂H₁₄O₁₀Cl₂", "free_energy_at_25_C_kJ_per_mol": {"ωB97M-V": -126.0, "PBE0-D3(BJ)": -95.9, "r²SCAN-D4": -123.6, "LC-ωPBE-D3(BJ)": -111.9, "ωB97M-V in C-PCM": -192.4}, "energy_without_thermal_terms_by_ωB97M-V_kJ_per_mol": -187.5, "centre": "Y6", "centre's_charge": 1.17, "centre's_neighbours": [{"atoms": "Y6–O5", "group": "OH(Y), which leaves", "length_ang": 2.268, "bond_order": 0.44, "charge": -0.83, "hydrogen_bonds_accepted": 0}, {"atoms": "Y6–Cl8", "group": "Cl", "length_ang": 2.669, "bond_order": 0.65, "charge": -0.6, "hydrogen_bonds_accepted": 0, "angle_from_the_leaving_atom": 165}, {"atoms": "Y6–Cl9", "group": "Cl", "length_ang": 2.668, "bond_order": 0.64, "charge": -0.6, "hydrogen_bonds_accepted": 0, "angle_from_the_leaving_atom": 88}, {"atoms": "Y6–O10", "group": "O(O)", "length_ang": 2.251, "bond_order": 0.45, "charge": -0.52, "hydrogen_bonds_accepted": 1, "angle_from_the_leaving_atom": 92}, {"atoms": "Y6–O11", "group": "OH(O)", "length_ang": 2.393, "bond_order": 0.26, "charge": -0.43, "hydrogen_bonds_accepted": 0, "angle_from_the_leaving_atom": 100}, {"atoms": "Y6–O12", "group": "OH₂", "length_ang": 2.448, "bond_order": 0.28, "charge": -0.7, "hydrogen_bonds_accepted": 0, "angle_from_the_leaving_atom": 84}, {"atoms": "Y6–O14", "group": "OH₂", "length_ang": 2.435, "bond_order": 0.28, "charge": -0.73, "hydrogen_bonds_accepted": 0, "angle_from_the_leaving_atom": 79}], "imaginary_modes_counted_as_real_per_cm": ["10i"]}, {"point": "saddle 3", "what": "Between the two ends of its descents, Y6–O10 goes from 2.44 to 2.20 Å, Y6–O5 breaks and H21 moves from O10 to O5.", "unstable_mode_per_cm": "696i", "that_mode_mostly_changes": ["O10–H21", "O5–H21"], "free_energy_at_25_C_kJ_per_mol": {"ωB97M-V": -76.3, "PBE0-D3(BJ)": -58.7, "r²SCAN-D4": -89.7, "LC-ωPBE-D3(BJ)": -69.1, "ωB97M-V in C-PCM": -133.4}, "energy_without_thermal_terms_by_ωB97M-V_kJ_per_mol": -141.8, "centre": "Y6", "centre's_charge": 1.2, "centre's_neighbours": [{"atoms": "Y6–O5", "group": "OH₂(Y), which leaves", "length_ang": 2.645, "bond_order": 0.17, "charge": -0.75, "hydrogen_bonds_accepted": 0}, {"atoms": "Y6–O7", "group": "OH₂", "length_ang": 2.401, "bond_order": 0.3, "charge": -0.73, "hydrogen_bonds_accepted": 0, "angle_from_the_leaving_atom": 97}, {"atoms": "Y6–Cl8", "group": "Cl", "length_ang": 2.62, "bond_order": 0.74, "charge": -0.56, "hydrogen_bonds_accepted": 0, "angle_from_the_leaving_atom": 166}, {"atoms": "Y6–Cl9", "group": "Cl", "length_ang": 2.672, "bond_order": 0.64, "charge": -0.61, "hydrogen_bonds_accepted": 0, "angle_from_the_leaving_atom": 86}, {"atoms": "Y6–O10", "group": "O(O)", "length_ang": 2.311, "bond_order": 0.34, "charge": -0.54, "hydrogen_bonds_accepted": 1, "angle_from_the_leaving_atom": 57}, {"atoms": "Y6–O11", "group": "O(O)", "length_ang": 2.218, "bond_order": 0.46, "charge": -0.55, "hydrogen_bonds_accepted": 1, "angle_from_the_leaving_atom": 72}, {"atoms": "Y6–O14", "group": "OH₂", "length_ang": 2.385, "bond_order": 0.32, "charge": -0.73, "hydrogen_bonds_accepted": 0, "angle_from_the_leaving_atom": 77}], "other_changing_bonds": [{"atoms": "O5–H21", "length_ang": 1.154, "bond_order": 0.47}, {"atoms": "O10–H21", "length_ang": 1.282, "bond_order": 0.35}]}, {"point": "the products' complex", "molecules": "YH₇O₅Cl₂ + YH₇O₅", "free_energy_at_25_C_kJ_per_mol": {"ωB97M-V": -88.7, "PBE0-D3(BJ)": -73.2, "r²SCAN-D4": -94.7, "LC-ωPBE-D3(BJ)": -81.1, "ωB97M-V in C-PCM": -145.4}, "energy_without_thermal_terms_by_ωB97M-V_kJ_per_mol": -154.0, "centre": "Y6", "centre's_charge": 1.19, "centre's_neighbours": [{"atoms": "Y6–O5", "group": "OH(Y), which leaves", "length_ang": 4.256, "bond_order": 0, "charge": -0.89, "hydrogen_bonds_accepted": 1}, {"atoms": "Y6–O7", "group": "OH₂", "length_ang": 2.361, "bond_order": 0.33, "charge": -0.74, "hydrogen_bonds_accepted": 0}, {"atoms": "Y6–Cl8", "group": "Cl", "length_ang": 2.654, "bond_order": 0.67, "charge": -0.59, "hydrogen_bonds_accepted": 0}, {"atoms": "Y6–Cl9", "group": "Cl", "length_ang": 2.66, "bond_order": 0.66, "charge": -0.6, "hydrogen_bonds_accepted": 0}, {"atoms": "Y6–O10", "group": "O(O)", "length_ang": 2.238, "bond_order": 0.45, "charge": -0.52, "hydrogen_bonds_accepted": 1}, {"atoms": "Y6–O11", "group": "OH(O)", "length_ang": 2.391, "bond_order": 0.27, "charge": -0.43, "hydrogen_bonds_accepted": 0}, {"atoms": "Y6–O12", "group": "OH₂", "length_ang": 2.437, "bond_order": 0.29, "charge": -0.7, "hydrogen_bonds_accepted": 0}, {"atoms": "Y6–O14", "group": "OH₂", "length_ang": 2.376, "bond_order": 0.32, "charge": -0.72, "hydrogen_bonds_accepted": 0}]}], "barrier": {"at_25_C_kJ_per_mol": {"ωB97M-V": 49.8, "PBE0-D3(BJ)": 37.2, "r²SCAN-D4": 33.9, "LC-ωPBE-D3(BJ)": 42.8, "ωB97M-V in C-PCM": 59.0}, "range_over_the_methods_kJ_per_mol": 25.1, "that_range_as_percent_of_ωB97M-V's_barrier": 50, "by_ωB97M-V_it_runs": "from intermediate 2 to saddle 3", "its_parts_by_ωB97M-V_kJ_per_mol": {"energy_in_a_vacuum": 55.6, "the_continuum": -9.8, "zero_point_energy": -5.0, "thermal_enthalpy": -6.6, "minus_T_times_entropy": 15.6}, "the_same_rise_by_the_structures'_B3LYP-D4_kJ_per_mol": 39.3}, "rates": [{"celsius": 25, "barrier_by_ωB97M-V_kJ_per_mol": 49.8, "log10_of_the_rate_per_second_with_1_mol_per_L_of_etchant": {"ωB97M-V": 4.1, "PBE0-D3(BJ)": 6.3, "r²SCAN-D4": 6.9, "LC-ωPBE-D3(BJ)": 5.3, "ωB97M-V in C-PCM": 2.5}}, {"celsius": 80, "barrier_by_ωB97M-V_kJ_per_mol": 52.3, "log10_of_the_rate_per_second_with_1_mol_per_L_of_etchant": {"ωB97M-V": 5.1, "PBE0-D3(BJ)": 7.0, "r²SCAN-D4": 7.5, "LC-ωPBE-D3(BJ)": 6.2, "ωB97M-V in C-PCM": 3.8}}], "net_reaction": {"about": "That bond's reaction with the neutral reagent, between separate molecules in the continuum with no explicit water, each at 1 mol/L but for water, which is pure. The form of [OH][Y]([OH])(<-[OH2])[O][Y](<-[OH2])([Cl])[Cl] that is used has OH(Y) and OH(Y)(Y) in place of the named form's O(Y)(Y) and OH₂(Y), since none was found that is clearly lower by ωB97M-V. Against eight measured equilibria, ωB97M-V's net reactions are 28 kJ/mol (109%) too favourable for the four in which HF replaces a borate's OH, and 6 (47%) off on average for the rest.", "smiles": "OO + [OH][Y]([OH])(<-[OH2])[O][Y](<-[OH2])([Cl])[Cl] >> O[O][Y](<-[OH2])([Cl])[Cl] + [OH][Y]([OH])([OH])<-[OH2]", "free_energy_at_25_C_kJ_per_mol": {"ωB97M-V": 27.7, "PBE0-D3(BJ)": 34.8, "r²SCAN-D4": 25.5, "LC-ωPBE-D3(BJ)": 34.9, "CCSD(T)": 24.4, "ωB97M-V in C-PCM": 31.4}, "energy_without_thermal_terms_by_ωB97M-V_kJ_per_mol": 41.4}, "other_saddles_or_held_points": {"about": "These are the structures' own B3LYP-D4 energies, with no thermal terms, above the reactants' complex. None is on the paths above.", "list": [{"between": ["intermediate 2", "an intermediate with the bond whole, and a new group other than water on the metal"], "is_a_saddle": true, "energy_kJ_per_mol": 25.1, "changing_bonds_ang": ["O–H 1.03", "O–H 1.53", "O–H 1.23", "O–H 1.20"]}, {"between": ["the reactants' complex", "intermediate 2"], "is_a_saddle": true, "energy_kJ_per_mol": 33.0, "changing_bonds_ang": ["Y–O 3.07", "O–H 1.04", "O–H 1.49"]}, {"between": ["the reactants' complex", "an intermediate with the bond whole, and a new group other than water on the metal"], "is_a_saddle": true, "energy_kJ_per_mol": 34.6, "changing_bonds_ang": ["O–H 1.13", "Y–O 2.48", "O–H 1.31"]}, {"between": ["the products' complex", "an intermediate with the bond whole, and a new group other than water on the metal"], "is_a_saddle": true, "energy_kJ_per_mol": 36.2, "changing_bonds_ang": ["O–Y 3.23"]}, {"between": ["intermediate 2", "an intermediate with the bond whole, and a new group other than water on the metal"], "is_a_saddle": true, "energy_kJ_per_mol": 42.6, "changing_bonds_ang": ["O–H 1.12", "O–H 1.34"]}, {"between": ["an intermediate with the bond whole, and a new group other than water on the metal", "an intermediate with the bond whole, and a new group other than water on the metal"], "is_a_saddle": true, "energy_kJ_per_mol": 43.1, "changing_bonds_ang": ["O–H 1.22", "O–H 1.21"]}, {"between": ["the reactants' complex", "the products' complex"], "is_a_saddle": true, "energy_kJ_per_mol": 45.7, "changing_bonds_ang": ["O–Y 3.17", "Y–O 2.50"]}, {"between": ["the products' complex", "an intermediate with the bond whole, and a new group other than water on the metal"], "is_a_saddle": true, "energy_kJ_per_mol": 49.9, "changing_bonds_ang": ["O–Y 3.22"]}]}, "starts_in_the_search": 8468, "doubts": ["Some of these results are doubtful; see the notes after them."], "series": ["MCl₂(H₂O)–OM(OH)₂(H₂O), in which what changes is the element M", "YCl₂(H₂O)–OY(OH)₂(H₂O) with each etchant"], "structures_ang": {"the separate cluster": ["O -1.137 -1.425 -0.744", "Y -0.395 0.688 -1.357", "O -1.935 2.121 -1.059", "O 0.537 0.737 -3.258", "O 1.119 0.921 0.282", "Y 1.143 -0.282 2.115", "O -0.315 -1.766 1.666", "Cl 0.419 1.149 4.139", "Cl 3.425 -1.382 2.652", "H -0.900 -2.186 -1.298", "H -2.452 2.626 -1.700", "H 1.802 1.600 0.169", "H 0.339 1.222 -4.070", "H -0.853 -1.652 0.215", "H -0.796 -2.371 2.247"], "the reactants' complex": ["O 2.736 -1.019 -1.703", "Y 0.846 -0.926 -0.805", "O -1.388 -1.240 0.007", "O 1.400 -1.819 1.290", "O 0.883 1.155 0.122", "Y -0.316 1.611 2.044", "O 0.638 -0.099 2.992", "Cl -1.955 1.989 4.114", "Cl 0.933 3.920 2.266", "O -0.547 2.887 -1.353", "O -1.664 2.010 -1.619", "O 0.352 -3.147 -1.604", "O -0.388 -0.082 -2.650", "O -2.084 1.157 0.762", "H 3.572 -1.204 -2.139", "H -1.516 -1.871 0.731", "H 0.390 -0.436 3.864", "H 2.324 -2.064 1.452", "H 1.789 1.498 0.171", "H 1.123 -1.167 2.045", "H 0.091 2.278 -0.875", "H -1.765 -0.357 0.329", "H 0.848 -3.522 -2.350", "H -0.569 -3.426 -1.729", "H 0.113 0.202 -3.430", "H -0.931 0.707 -2.362", "H -1.935 1.695 -0.678", "H -2.979 1.269 1.110"], "saddle 1": ["O 1.877 -1.888 -2.584", "Y 1.026 -0.805 -0.969", "O -1.125 -1.760 -0.892", "O 1.265 -2.165 0.942", "O 0.675 0.881 0.489", "Y -1.010 0.828 2.010", "O -0.076 -0.986 2.781", "Cl -3.033 0.866 3.764", "Cl 0.106 3.005 3.074", "O -1.521 2.708 0.025", "O -2.136 1.967 -1.054", "O 3.268 -0.031 -0.629", "O -0.032 0.761 -2.431", "O -2.428 -0.022 0.471", "H -2.390 1.106 -0.541", "H -1.731 -1.127 -0.362", "H 0.750 -1.745 1.731", "H 2.168 -2.328 1.256", "H 1.369 1.535 0.649", "H -0.508 -1.570 3.420", "H -0.577 2.707 -0.230", "H -1.558 -1.907 -1.746", "H 3.512 0.714 -0.057", "H 4.003 -0.158 -1.248", "H -0.309 0.471 -3.314", "H -0.808 1.229 -2.036", "H 2.553 -2.029 -3.255", "H -3.329 -0.256 0.737"], "saddle 2": ["O 3.774 -0.665 -0.762", "Y 1.792 -0.754 -0.135", "O 1.486 -1.143 2.166", "O 0.752 -2.922 -0.139", "O 0.896 1.214 0.399", "Y -1.263 1.327 1.115", "O -1.625 2.631 -0.835", "Cl -0.479 3.150 2.871", "Cl -3.865 1.641 1.584", "O -1.665 -0.490 -0.385", "O -1.698 -1.782 0.284", "O -0.116 1.896 -2.898", "O 0.259 -0.559 -1.847", "O -0.992 -0.476 2.408", "H 4.693 -0.512 -0.998", "H 1.639 -2.043 2.490", "H -0.208 -2.687 -0.048", "H 0.824 -3.427 -0.964", "H -2.519 2.816 -1.159", "H -1.068 2.412 -1.638", "H 0.102 0.980 -2.578", "H 0.510 -0.917 2.377", "H 0.729 2.371 -2.909", "H 1.494 1.872 0.782", "H -0.741 -0.565 -1.183", "H 0.206 -1.284 -2.488", "H -1.481 -1.496 1.228", "H -1.436 -0.590 3.260"], "intermediate 2": ["O -0.952 -1.451 -0.998", "Y 1.142 -0.731 -0.725", "O 1.830 -1.481 -2.928", "O 0.517 1.121 -2.131", "O 0.435 0.406 1.092", "Y -1.669 1.240 1.241", "O 3.164 0.628 -0.711", "Cl -4.139 1.873 2.028", "Cl -0.605 3.638 1.726", "O -1.672 1.839 -0.929", "O -2.510 0.629 -0.915", "O -1.390 0.816 3.636", "O 2.210 -2.366 0.098", "O -2.121 -1.150 1.360", "H -1.187 -2.165 -1.606", "H -1.691 -1.486 0.516", "H -0.334 1.485 -1.716", "H 1.126 1.870 -2.212", "H 1.368 -1.163 -3.721", "H 3.075 1.594 -0.687", "H 3.856 0.414 -0.065", "H 2.016 -2.420 -3.088", "H -0.733 0.140 3.871", "H 1.117 0.912 1.557", "H 2.899 -3.030 0.204", "H -2.183 0.597 4.152", "H -1.893 -0.153 -1.138", "H -1.677 -1.606 2.091"], "saddle 3": ["O 0.122 -2.266 -2.701", "Y 0.413 -0.993 -1.050", "O 1.673 -2.435 0.400", "O -1.316 -1.546 0.236", "O 1.090 0.707 0.442", "Y -0.931 1.849 1.709", "O -2.685 0.641 0.600", "Cl -2.718 3.492 2.695", "Cl 0.764 2.171 3.749", "O 0.523 3.023 0.350", "O -0.782 2.763 -0.306", "O 2.652 -0.543 -1.873", "O -0.432 0.937 -2.065", "O -0.946 -0.386 2.541", "H 0.109 -2.776 -3.516", "H 1.215 -3.173 0.833", "H -0.145 -0.658 3.014", "H -1.781 -2.391 0.169", "H 1.826 0.516 1.042", "H -2.292 -0.252 0.335", "H 1.033 1.848 0.286", "H 2.529 -2.787 0.107", "H 3.053 0.316 -1.663", "H 2.855 -0.708 -2.807", "H -1.200 0.892 -2.653", "H -0.596 1.705 -1.398", "H -2.994 1.058 -0.218", "H -1.040 -1.002 1.744"], "the products' complex": ["O -0.681 -1.486 -1.267", "Y 1.371 -0.755 -1.689", "O 2.321 -1.146 -3.563", "O 0.419 1.303 -2.336", "O 2.177 0.163 0.115", "Y -1.794 1.158 1.279", "O 0.520 1.608 1.412", "Cl -4.228 0.491 2.100", "Cl -2.042 3.755 1.798", "O -1.700 1.639 -0.904", "O -2.445 0.371 -0.883", "O -1.321 0.864 3.651", "O 2.291 -2.840 -0.888", "O -0.949 -1.062 1.303", "H -1.050 -2.298 -1.642", "H -0.796 -1.373 0.354", "H 0.200 1.433 -3.271", "H -0.436 1.471 -1.809", "H 1.213 1.043 0.897", "H 0.787 2.533 1.310", "H -2.028 0.993 4.303", "H 3.247 -1.149 -3.837", "H -0.544 1.322 4.011", "H 3.102 0.313 0.351", "H 2.055 -3.133 0.008", "H 2.209 -3.627 -1.450", "H -1.765 -0.347 -1.148", "H -0.134 -1.243 1.795"]}, "notes_on_the_results": {"doubts": ["For intermediate 1: a further imaginary mode of 180i cm⁻¹ remained, though it was pushed along that mode and relaxed again."]}, "run_times": ["search by a learned potential (OrbMol-v2) plus a model of solvation (28 atoms): 761 s on 32 vCPUs (AMD EPYC).", "convergence of saddles, with the descents to their ends, by B3LYP-D4 in C-PCM water, in PySCF, 18 runs (28 atoms): 592 to 3,643 s each on 16 vCPUs (AMD EPYC, Intel Xeon).", "relaxation of the lowest candidates by B3LYP-D4 in C-PCM water, in PySCF, 11 runs (28 atoms): 261 to 1,384 s each on 16 vCPUs (AMD EPYC, Intel Xeon).", "search by a learned potential (OrbMol-v2) plus a model of solvation, 7 runs (13 to 28 atoms): 72 to 3,183 s each on 16 vCPUs (AMD EPYC, Intel Xeon).", "vibrations by B3LYP-D4 in C-PCM water, in PySCF, 8 runs (28 atoms): 839 to 1,887 s each on 32 vCPUs (AMD EPYC, Intel Xeon).", "def2-TZVPD single points in PySCF, in four functionals in SMD water, and in ωB97M-V also in C-PCM and a vacuum, 18 runs (28 atoms): 814 to 1,251 s each on 8 vCPUs (AMD EPYC, Intel Xeon).", "relaxation of the lowest candidates by B3LYP-D4 in C-PCM water, in PySCF, 2 runs (15 atoms): 602 to 642 s each on 8 vCPUs (AMD EPYC).", "vibrations by B3LYP-D4 in C-PCM water, in PySCF, 2 runs (15 atoms): 355 to 391 s each on 16 vCPUs (AMD EPYC, Intel Xeon).", "def2-TZVPD single points in PySCF, in four functionals in SMD water, and in ωB97M-V also in C-PCM and a vacuum, 6 runs (4 to 15 atoms): 22 to 503 s each on 4 vCPUs (AMD EPYC, Intel Xeon).", "relaxation of the lowest candidates by B3LYP-D4 in C-PCM water, in PySCF, 4 runs (4 to 13 atoms): 19 to 397 s each on 4 vCPUs (AMD EPYC).", "vibrations by B3LYP-D4 in C-PCM water, in PySCF, 4 runs (4 to 13 atoms): 13 to 277 s each on 4 vCPUs (AMD EPYC, Intel Xeon).", "search by a learned potential (OrbMol-v2) plus a model of solvation, 3 runs (4 to 10 atoms): 60 to 344 s each on 4 vCPUs (AMD EPYC)."]}